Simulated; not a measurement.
{"formula": "Y2AgIn3", "space_group": "Fmmm", "property": "plasma frequency and Fermi velocity", "method": {"name": "r²SCAN", "program": "The DFT code and BoltzTraP2 26.3.1", "known_error": "In our tests on 28 metals, its plasma frequencies missed the measured ones by 13% in the median and were mostly too high, most of all in the magnets Fe and FeSn, at 1.7 and 2.6 times the measured."}, "notes": ["BoltzTraP2 interpolated the bands from 2293 irreducible k-points. The sums over the Fermi surface are at 300 K, without spin–orbit coupling. The plasma frequency is Drude's, unscreened. All electrons are taken to have one mean free path λ, which isn't calculated. Correlations that make electrons heavier are left out.", "These are the figures of the magnetic order that is given, and can change much with that order."], "caution": "The crystal's structure or ground state is in some doubt; see the notes after the results.", "values": {"plasma_frequency_eV": 3.7, "rms_fermi_velocity_1e5_m_per_s": 5.03, "resistivity_times_mean_free_path_1e-16_ohm_m2": 19.3, "lowest_plasma_frequency_eV": 3.47, "highest_plasma_frequency_eV": 3.85, "resistivity_times_mean_free_path_along_best_axis_1e-16_ohm_m2": 17.8, "resistivity_times_mean_free_path_along_worst_axis_1e-16_ohm_m2": 22.5, "spin_polarisation_of_current_percent": 11}, "structure": {"cell": {"a": 7.223, "b": 9.688, "c": 16.765}, "sites": [["Y", "8f", 0.25, 0.25, 0.25], ["Y", "8g", 0.2463, 0, 0], ["Ag", "8i", 0, 0, 0.167], ["In", "8i", 0, 0, 0.3303], ["In", "16m", 0, 0.2455, 0.0851]], "relaxed_in": "r²SCAN", "starting_structure": "a calculated one from the Alexandria database"}, "ground_state": {"method": "r²SCAN", "program": "dft", "energy_above_hull_meV_per_atom": 32, "magnetic_order": "ferromagnetic", "kind_of_order_is_decided_in_this_method": false}, "notes_on_the_results": {"notes": ["The plasma frequency is 3.85 eV along a, 3.77 along b and 3.47 along c, with a root mean square of 3.70.", "The resistivity times λ is 17.8 × 10⁻¹⁶ Ω m² along a, 18.3 along b and 22.5 along c, with a harmonic mean of 19.3.", "The mean plasma frequency is 2.75 eV for the majority spin and 2.48 eV for the minority spin, which add in squares. In these sums the two spins have 0.25 and 0.26 states per eV and atom, with root-mean-square velocities of 5.34 and 4.72 × 10⁵ m/s. With one relaxation time, the current's spin polarisation is 11%, in favour of the majority spin.", "The remaining notes are on the crystal's structure and ground state.", "The crystal lies 32 meV per atom above another structure of this formula, one built by analogy with a form of Y₂AgGa₃, in space group P3m1.", "The magnetic order is undecided, since the lowest states are too close to rank with confidence. DFT often gives a metal weak moments that the real one lacks, so this one's may not be real."]}, "run_times": {"this_property": ["r²SCAN single point with band energies, 12 runs (12 atoms, 384 k-points, spin-polarised): from 62 s (bands at 56 k-points) to 3.5 min (bands at 320 k-points) on 16 vCPUs, summing to 24 min.", "BoltzTraP2, band interpolation and Boltzmann transport, 5 runs (12 atoms, 14 bands): from 4 s (56 irreducible k-points) to 31 s (2,293 irreducible k-points) on 4 vCPUs, summing to 56 s.", "Together these used 6.6 vCPU-hours."]}}